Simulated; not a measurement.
{"formula": "YRuZn4", "space_group": "F-43m", "property": "magnetic ground state among collinear orders", "method": {"name": "r²SCAN", "program": "dft", "known_error": "On metals with no moment on V to Ni or in an f shell in our tests, it told rightly whether a magnet has a net moment or is an antiferromagnet in 4 of 7, gave moments to 7 of 18 that have no magnetic order, and made weak magnets' moments several times too large. Its competing phases and elements may have used any of our builds. Put on one zero, their energies agreed within 0.13 meV per atom in nine of ten, but about one magnetic run in fifty ended in another state."}, "notes": ["The moments are spins alone, and a site's is that within a sphere whose radius is about 0.4 of its atom's shortest bond.", "The polarisation is averaged over about 0.1 eV."], "caution": "Some of these results are doubtful; see the notes after them.", "structure": {"cell": {"a": 7.178}, "sites": [["Y", "4a", 0, 0, 0], ["Ru", "4c", 0.25, 0.25, 0.25], ["Zn", "16e", 0.6233, 0.6233, 0.6233]], "relaxed_in": "r²SCAN", "starting_structure": "a calculated one from the Alexandria database"}, "values": {"magnetic_order": "ferromagnetic", "kind_of_order_is_decided_in_this_method": false, "net_moment_μB_per_formula_unit": 0.32, "magnetisation_T": 0.041, "site_moments_μB": {"Ru": 0.32}, "spin_polarisation_at_fermi_level_percent": 1, "list_of_orders": [{"order": "parallel spins", "energy_meV_per_magnetic_atom": 0}, {"order": "no moments", "energy_meV_per_magnetic_atom": 8.9}]}, "ground_state": {"method": "r²SCAN", "program": "dft", "energy_above_hull_meV_per_atom": 0}, "notes_on_the_results": {"notes": ["By their coarse meshes of k-points, the list's energies can be several meV off.", "The magnetic order is undecided, since the lowest states are too close to rank with confidence. One of them has no moments, and the values are for another. DFT often gives a metal weak moments that the real one lacks, so this one's may not be real.", "This is the lowest state found from five collinear starts. The list's distances and energies, per Ru, are from rougher runs with fewer k-points, on the structure relaxed from parallel spins. With the full k-points, and relaxed only where that promised a gain, the best other state lies 2.5 meV per Ru higher.", "The ground state leaves out spin–orbit coupling, which is strong on Ru, and can change or remove the moments, and with them the order and any gap."]}}